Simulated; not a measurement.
{"formula": "Ba2ScSnO6", "space_group": "Fm-3m", "property": "relaxed structure and formation energy", "method": {"name": "r²SCAN", "program": "dft", "known_error": "On oxides and halides in our tests, it missed measured formation enthalpies by 0.07 eV per atom and volumes by 1% on average. Its competing phases and elements may have used any of our builds. Put on one zero, their energies agreed within 0.13 meV per atom in nine of ten, but about one magnetic run in fifty ended in another state."}, "notes": ["A learned potential took the relaxation's first steps, and DFT finished it. No distortion of lower symmetry was looked for, except any that an order of spins or orbitals brings, so the crystal may be unstable against one.", "The values with spin–orbit coupling rest on a further run, with no atom moved and the spins started along c. All the others leave it out.", "The hull is built from a list of measured and predicted phases of these elements, in the same method. Most of those were relaxed by a learned potential and then loosely by DFT, which in a few left the potential's cell as it was.", "In our tests the cohesive energies of 22 transition metals missed by 0.4 eV per atom on average, and a compound carries its elements' errors in proportion.", "The states at the Fermi level are averaged over about 0.1 eV.", "Our list of phases has no other structure of this formula, so none was compared.", "r²SCAN can give a metal moments that are too large, or that the real one lacks, and can choose the wrong order."], "caution": "Some of these results are doubtful; see the notes after them.", "values": {"formation_energy_eV_per_atom": -2.784, "energy_above_hull_meV_per_atom": 24, "cohesive_energy_eV_per_atom": 5.63, "band_gap_eV": 0.0, "states_at_fermi_level_per_eV_per_atom": 0.53, "unenhanced_sommerfeld_coefficient_mJ_per_K2_per_mol_of_atoms": 1.26, "density_g_per_cm3": 6.17, "volume_Å3_per_atom": 14.38, "magnetic_order": "ferromagnetic", "kind_of_order_is_decided_in_this_method": true, "net_moment_μB_per_formula_unit": 1.0, "formation_energy_with_spin_orbit_eV_per_atom": -2.782, "band_gap_with_spin_orbit_eV": 0.0, "states_at_fermi_level_with_spin_orbit_per_eV_per_atom": 0.54, "dimensions_of_bonding": 3, "is_polar": false, "nearest_neighbours_Å": {"Sn–O": 2.06, "Sc–O": 2.1, "Ba–O": 2.94}, "neighbours": {"Ba": "12 O at 2.94 Å [BaO₁₂ cuboctahedron]", "Sc": "6 O at 2.10 Å [ScO₆ octahedron]", "Sn": "6 O at 2.06 Å [SnO₆ octahedron]", "O": "1 Sn at 2.06 Å, 1 Sc at 2.10 Å (Sn–O–Sc 180°) and 4 Ba at 2.94 Å"}, "shortest_distances_of_other_pairs_Å": {"Ba–Sc": 3.6, "Ba–Sn": 3.6}, "lowest_mixture_of_other_formulas": [{"formula": "Ba3Sn2O7", "space_group": "I4/mmm", "share_of_atoms": 0.6, "formation_energy_eV_per_atom": -2.552, "structure_is_from": "the Materials Project"}, {"formula": "Sc2O3", "space_group": "Ia-3", "share_of_atoms": 0.25, "formation_energy_eV_per_atom": -3.857, "structure_is_from": "the Materials Project"}, {"formula": "BaO2", "space_group": "I4/mmm", "share_of_atoms": 0.15, "formation_energy_eV_per_atom": -2.087, "structure_is_from": "the Materials Project"}], "energy_above_that_mixture_meV_per_atom": 24}, "structure": {"cell": {"a": 8.316}, "sites": [["Ba", "8c", 0.25, 0.25, 0.25], ["Sc", "4a", 0, 0, 0], ["Sn", "4b", 0.5, 0.5, 0.5], ["O", "24e", 0.2522, 0, 0]], "relaxed_in": "r²SCAN", "before_relaxation": {"source": "a calculated one from the Alexandria database", "space_group": "Fm-3m", "cell": {"a": 8.412}, "sites": [["Ba", "8c", 0.25, 0.25, 0.25], ["Sc", "4a", 0, 0, 0], ["Sn", "4b", 0.5, 0.5, 0.5], ["O", "24e", 0.2515, 0, 0]]}}, "notes_on_the_results": {"notes": ["Through its 12 O, Ba shares faces with 6 Ba, 4 Sc and 4 Sn, and corners with 12 Ba. Through its 6 O, Sc shares faces with 8 Ba, and corners with 6 Sn. Through its 6 O, Sn shares faces with 8 Ba, and corners with 6 Sc.", "The formation energy is relative to bcc Ba, hcp Sc (ferromagnetic in r²SCAN, unlike the real metal; the moments lower that metal by about 40 meV per Sc atom), grey Sn and O₂ molecules.", "The crystal's carriers and moments are those of holes in its anions' p bands. A functional without exact exchange spreads such holes too far, and so can a hybrid on the same symmetric structure. A real crystal would probably trap them, on single anions or in bonds between two, and not be a magnetic metal."]}, "run_times": {"relaxation_and_ground_state": ["The learned potential PET-MAD, first guess at the structure, which DFT may not use (10 atoms): 16 s on 4 vCPUs (Intel Xeon).", "r²SCAN single point, 9 runs: from 6 s (10 atoms, 4×4×4 k-mesh, spin-polarised) to 46 s (20 atoms, 108 k-points, spin-polarised, light settings) on 4 vCPUs (AMD EPYC), summing to 2.3 min.", "r²SCAN single point, 2 runs (20 atoms, 108 k-points, spin-polarised, light settings): 8 to 9 s each on 16 vCPUs (AMD EPYC).", "r²SCAN relaxation (10 atoms, 7×7×7 k-mesh, spin-polarised, 3 steps): 5 s on 16 vCPUs (AMD EPYC).", "r²SCAN single point with band energies (10 atoms, 9×9×9 k-mesh, bands at 68 k-points, spin-polarised): 9 s on 16 vCPUs (AMD EPYC).", "r²SCAN single point with band energies, 2 runs (10 atoms, 9×9×9 k-mesh, spin-polarised): 14 s (bands at 11 k-points) and 17 s (bands at 12 k-points) on 4 vCPUs (AMD EPYC).", "r²SCAN single point with density of states (10 atoms, 5×5×5 k-mesh, 10×10×10 k-mesh for the density of states, spin-polarised): 15 s on 4 vCPUs (AMD EPYC).", "r²SCAN+SOC single point with density of states (10 atoms, 5×5×5 k-mesh, 10×10×10 k-mesh for the density of states): 16 s on 16 vCPUs (AMD EPYC).", "Together these used 26 vCPU-minutes."]}}